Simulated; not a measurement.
{"formula": "C5H10N2O2", "space_group": "P2_1/c", "property": "relaxed structure and formation energy", "method": {"name": "r²SCAN+rVV10", "program": "dft", "known_error": "On molecular and organic crystals with hydrogen in our tests, none with a Hubbard U, it put 14 formation energies 0.1 eV per atom below their measured enthalpies, and made volumes 5% too small, on average. Its competing phases and elements may have used any of our builds. Put on one zero, their energies agreed within 0.13 meV per atom in nine of ten, but about one magnetic run in fifty ended in another state."}, "notes": ["The hull is built from a list of measured and predicted phases of these elements, in the same method. Most of those were relaxed by a learned potential and then loosely by DFT, which in a few left the potential's cell as it was.", "The formation energy leaves out zero-point energy, which matters with so much hydrogen, and in our tests those of compounds rich in N–H bonds lay 0.06 to 0.19 eV per atom below their measured enthalpies.", "The cohesive energy is relative to free atoms, and not to free molecules.", "An organic compound can lie far above the hull and still keep, since its bonds change only over high barriers.", "The groups are judged by their atoms' distances, and leave out bonds to metals.", "A label such as C1 counts that element's sites, in the structure's order.", "The formation energy is relative to graphite, H₂ molecules, O₂ molecules and N₂ molecules.", "In a crystal of molecules, the gap in r²SCAN+rVV10 was typically 35 to 45% narrower than by G₀W₀ in our tests."], "values": {"formation_energy_eV_per_atom": -0.42, "energy_above_hull_meV_per_atom": 77, "cohesive_energy_eV_per_atom": 4.48, "band_gap_eV": 4.57, "gap_is_direct": true, "least_direct_gap_eV": 4.57, "density_g_per_cm3": 1.33, "volume_Å3_per_atom": 8.52, "magnetic_order": "none", "covalent_groups_of_non_metals_per_formula_unit": {"C5H10N2O2": 1}, "dimensions_of_bonding": 0, "is_polar": false, "nearest_neighbours_Å": {"H–N": 1.02, "C–H": 1.09, "C–O": 1.24}, "neighbours": {"C1": "3 H at 1.09 Å and 1 C at 1.52 Å", "C2": "2 H at 1.09 Å (107° apart) and 2 C at 1.52 and 1.53 Å (C–C–C 112°)", "C3 and C5": "1 O at 1.24 Å, 1 N at 1.33 Å (O–C–N 122 to 123°) and 1 C at 1.52 to 1.53 Å", "C4": "1 H at 1.09 Å and 3 C (1 at 1.52 and 2 at 1.53 Å)", "H1, H2, H4, H6, H7 and H9": "1 C at 1.09 Å", "H3, H5, H8 and H10": "1 N at 1.02 Å, facing 1 O at 1.82 to 1.92 Å (N–H···O 161 to 171°)", "O1 and O2": "1 C at 1.24 Å", "N1 and N2": "2 H at 1.02 Å (121 to 122° apart) and 1 C at 1.33 Å"}, "lowest_mixture_of_other_formulas": [{"formula": "NH3·H2O", "space_group": "Pbca", "share_of_atoms": 0.737, "formation_energy_eV_per_atom": -0.675}, {"formula": "C", "share_of_atoms": 0.263}], "energy_above_that_mixture_meV_per_atom": 77}, "measured": ["Measured at 296 K: a = 6.570 Å, b = 9.502 Å, c = 12.165 Å and β = 115.75° (Sakamoto et al., Acta Crystallographica C, 2000; COD 2011376). The relaxed volume is 5.3% smaller. In the measured cell, the relaxed fractional coordinates put every atom but H within 0.10 Å of its measured place, and every H within 0.28 Å. A measured place of H is often rough, above all where it was found with X-rays, which hardly see H and put it too near the atom that it is bonded to.", "Measured: volume 9.00 Å³/atom (296 K, diffraction)."], "structure": {"cell": {"a": 6.384, "b": 9.417, "c": 11.885, "beta": 114.98}, "sites": [["C", "4e", -0.0005, 0.032, 0.1934], ["C", "4e", 0.2402, 0.5014, 0.7918], ["C", "4e", 0.3333, 0.5506, 0.1277], ["C", "4e", 0.426, 0.0846, 0.2727], ["C", "4e", 0.4299, 0.0474, 0.1488], ["H", "4e", 0.0158, 0.509, 0.4], ["H", "4e", 0.044, 0.644, 0.3042], ["H", "4e", 0.0319, 0.6396, 0.0101], ["H", "4e", 0.1296, 0.0319, 0.7923], ["H", "4e", 0.2562, 0.7614, 0.0953], ["H", "4e", 0.2505, 0.0219, 0.3842], ["H", "4e", 0.2781, 0.6143, 0.7899], ["H", "4e", 0.4086, 0.257, 0.0986], ["H", "4e", 0.3938, 0.1985, 0.2746], ["H", "4e", 0.4562, 0.1328, -0.0006], ["O", "4e", 0.2707, 0.0745, 0.5995], ["O", "4e", 0.4384, 0.5789, 0.6201], ["N", "4e", 0.1952, 0.6603, 0.0754], ["N", "4e", 0.4313, 0.155, 0.0771]], "relaxed_in": "r²SCAN+rVV10", "before_relaxation": {"source": "a measured one from the Crystallography Open Database", "space_group": "P2_1/c", "cell": {"a": 6.57, "b": 9.502, "c": 12.165, "beta": 115.75}, "sites": [["C", "4e", 0.0149, 0.0347, 0.1951], ["C", "4e", 0.2495, 0.5029, 0.7888], ["C", "4e", 0.333, 0.5466, 0.1277], ["C", "4e", 0.4322, 0.08, 0.2716], ["C", "4e", 0.4359, 0.0436, 0.1504], ["H", "4e", 0.005, 0.521, 0.391], ["H", "4e", 0.009, 0.636, 0.304], ["H", "4e", 0.06, 0.636, 0.019], ["H", "4e", 0.091, 0.021, 0.792], ["H", "4e", 0.255, 0.738, 0.094], ["H", "4e", 0.266, 0.022, 0.368], ["H", "4e", 0.279, 0.604, 0.786], ["H", "4e", 0.405, 0.238, 0.098], ["H", "4e", 0.406, 0.18, 0.273], ["H", "4e", 0.444, 0.132, 0.015], ["O", "4e", 0.2706, 0.0756, 0.5993], ["O", "4e", 0.4465, 0.5801, 0.6223], ["N", "4e", 0.2022, 0.6549, 0.0744], ["N", "4e", 0.4318, 0.1502, 0.0806]]}}, "notes_on_the_results": {"notes": ["DFT reaches this structure both by itself and after a learned potential has taken the relaxation's first steps. No distortion of lower symmetry was looked for, except any that an order of spins or orbitals brings, so the crystal may be unstable against one.", "Its volume ends 5% smaller than in the measured structure from which it began. The calculation leaves out thermal and zero-point expansion.", "The strongest bonds, judged by their lengths, form separate C₅H₁₀O₂N₂ groups, and the shortest contact between those is H–O at 1.82 Å. Between atoms other than H it is O–N at 2.80 Å.", "Learned potentials relaxed some other structures of this formula and put them higher, and DFT didn't calculate them. The nearest are in space groups P2_12_12_1 and P-4n2, and are estimated to lie about 135 and 245 meV per atom higher.", "The relaxed crystal is itself among the listed phases, and the Materials Project or the COD lists a sample in its space group.", "No moments survive from a start with parallel spins.", "The band gap is direct, at Γ."]}, "run_times": {"relaxation_and_ground_state": ["The learned potential PET-MAD, first guess at the structure, which DFT may not use (76 atoms): 28 s on 4 vCPUs (Intel Xeon).", "r²SCAN+rVV10 single point, 2 runs (76 atoms, 16 k-points, spin-polarised): 13 to 14 s each on 16 vCPUs (AMD EPYC).", "r²SCAN+rVV10 relaxation, 4 runs (76 atoms): from 19 s (60 k-points, 2 steps) to 35 s (12 k-points, 9 steps) on 16 vCPUs, summing to 97 s.", "r²SCAN+rVV10 single point with band energies, 2 runs (76 atoms, 16 k-points): 22 s (bands at 68 k-points) and 23 s (bands at 15 k-points) on 16 vCPUs.", "Together these used 47 vCPU-minutes."]}}